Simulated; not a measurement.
{"formula": "Bi2In2Te5", "space_group": "P-3m1", "property": "lattice thermal conductivity", "of": {"temperature_K": 600}, "method": {"name": "the phonons' Boltzmann equation with three-phonon, four-phonon and isotope scattering but none by electrons, and wave-like tunnelling between branches, on forces from r²SCAN+rVV10", "program": "The DFT code, phono3py 4.13 and FourPhonon 1.3, with our own scripts for the force constants", "known_error": "In our tests near 300 K, some in PBEsol, crystals that were too anharmonic for this method or had imaginary modes came out at 0.3 to 4 times the measured value."}, "notes": ["The crystal is taken as perfectly ordered, and any mixing of its elements on one kind of site, as in a solid solution, would usually lower the conductivity, and greatly if their masses differ widely.", "An element's sites are numbered in the order in which the structure lists them.", "The supercells' electrons are smeared by 0.2 eV, which weakens any anomaly that comes from the Fermi surface.", "Wavevectors q are in the reciprocal axes of the conventional cell.", "The vibrations are calculated without spin–orbit coupling, which can shift them with such heavy atoms."], "caution": "Some of these results are doubtful; see the notes after them.", "structure": {"cell": {"a": 4.334, "c": 17.967}, "sites": [["Bi", "2d", "1/3", "2/3", 0.1151], ["In", "2c", 0, 0, 0.3381], ["Te", "1a", 0, 0, 0], ["Te", "2d", "1/3", "2/3", 0.4174], ["Te", "2d", "1/3", "2/3", 0.7823]], "relaxed_in": "r²SCAN+rVV10", "starting_structure": "a calculated one from the Alexandria database"}, "values": {"conductivity_W_per_m_K": null}, "ground_state": {"method": "r²SCAN+rVV10", "program": "dft", "energy_above_hull_meV_per_atom": 74, "magnetic_order": "none"}, "notes_on_the_results": {"notes": ["The conductivity isn't settled, since in displacements as large as thermal motion's at 600 K the cubic forces are 36.6% of the harmonic ones, and we trust force constants of the lattice at rest only up to 30%. The fitted force constants give no imaginary phonon.", "Its phonons' widths are on average 10.5% of their frequencies, where we trust this perturbation theory only up to 8%. Without four-phonon scattering, whose calculated rates are unsure once they are so high, the mean width would be 5.0%. Much of the heat would pass by tunnelling between modes, which this method overestimates in a crystal of weakly bound layers, chains or molecules. The solution itself came to 0.31 W/(m K), as a mean over directions. That and the figures below may be far off, and count as no values. In our tests, crystals that were too anharmonic mostly came out at 0.4 to 0.9 times their measured conductivities, but CuI at 4 times. The force constants were fitted to the forces in 100 randomly displaced supercells, without the long-range forces of Born charges, which need a gap.", "By direction, the solution came to 0.36 W/(m K) in the plane of a and b, and 0.23 along c. The lowest isn't settled, since much of it is tunnelling between modes, which this method overestimates across weakly bound layers or chains.", "In r²SCAN+rVV10 the crystal has no gap, or one of under 0.1 eV. Heat that electrons carry, which is most of a good metal's, is left out, and so is their scattering of phonons. In our test, InAs, InSb and black phosphorus, whose calculated gaps are under 0.1 eV, came within 13% of their measured conductivities. Cu, TiC and θ-TaN came within 15% of the lattice's part in published calculations that have that scattering, but W was 4 times as high. Al was about 2 to 3.5 times as high as published even without it. TiN, HfN, TaC and NbC, which were checked for their high values, were 4 to 9 times as high as published lattice parts.", "The heat capacity is 1.27 MJ/(m³ K). In displacements as large as classical thermal motion's, the cubic forces are 37% of the harmonic ones. The strongest bonds set that figure, which says little of a loosely held atom. Over all the modes, most of which carry little heat, the phonons' widths are on average 10.5% of their frequencies, and would be 5.0% without four-phonon scattering. Four-phonon collisions make 37% of the scattering of those that carry the heat.", "Half of the heat is carried by phonons below 32 cm⁻¹, and nine tenths below 85, in a spectrum that reaches 149. Half is carried by free paths of over 2.0 nm, in modes that hold 3.3% of the heat capacity. Half is carried by phonons that are faster than 1.1 km/s, and half by those that live longer than 1.7 ps. These medians follow whichever modes still carry the heat, so more scattering can raise them.", "By frequency, in steps of 20 cm⁻¹ from zero, the shares of the heat are 29, 37, 21, 3, 4, 1 and 4%, with 1% above 140. By branch, counted from the lowest at each wavevector, the first 6 carry 19, 17, 18, 6, 5 and 6%, and the other 21 together 29%.", "These are the 8 modes with the largest shares of the heat on this mesh of 867 wavevectors, each with its number of equivalent wavevectors, its frequency, speed and lifetime, and their joint share: branch 3 at q = (1/17, 0, 0), ×6, 14 cm⁻¹, 2.6 km/s, 6.6 ps, 4.1%; branch 2 at q = (0, 1/17, 1/3), ×6, 12 cm⁻¹, 1.5 km/s, 13 ps, 3.0%; branch 3 at q = (0, 0, 1/3), ×2, 16 cm⁻¹, 2.2 km/s, 14 ps, 2.8%; branch 1 at q = (0, 1/17, 1/3), ×6, 9 cm⁻¹, 1.2 km/s, 14 ps, 1.8%; branch 1 at q = (1/17, 1/17, 0), ×6, 10 cm⁻¹, 1.2 km/s, 15 ps, 1.5%; branch 1 at q = (1/17, 0, 1/3), ×6, 10 cm⁻¹, 1.4 km/s, 7.3 ps, 1.4%; branch 2 at q = (1/17, 1/17, 1/3), ×12, 14 cm⁻¹, 1.5 km/s, 4.5 ps, 1.4%; branch 1 at q = (1/17, 0, 0), ×6, 5 cm⁻¹, 1.7 km/s, 4.8 ps, 1.2%. The modes nearest Γ also stand for the longer waves that the mesh misses, so their shares, and those of the lowest frequencies, depend on the mesh. The four-phonon rates are sampled at random, so the lifetime and share of a mode that is scattered mostly that way can be far off.", "It would be 48% higher without four-phonon scattering, the same with one isotope of each element, and 1% lower by relaxation times, which treat every collision as resisting the flow. Tunnelling between modes gives 43% of it, or 0.13 W/(m K), which is left out of the shares of the heat above. Our own correction for the longest sound waves, which phono3py's mesh samples poorly, gives 5% of the conductivity. In grains of 100 nm, whose walls scatter every phonon, it is 0.30 W/(m K), or 97% as much. Of the heat in those grains, tunnelling aside, half is carried below 34 cm⁻¹ and nine tenths below 87, and the lowest three branches carry 52%. Tunnelling isn't calculated again for the mean values without four-phonon scattering, with one isotope of each element and in grains, but is held at 0.13 W/(m K).", "By the fitted force constants, the lowest optical mode at Γ is 26 cm⁻¹, moving the atoms mostly perpendicular to c, with 50% of its kinetic energy on In and 47% on Te (46% on Te2); and the lowest mode of the waves that double the cell, at A, is 11 cm⁻¹, moving the atoms mostly perpendicular to c, with 46% of its kinetic energy on Te (24% on Te3 and 12% on Te1), 43% on Bi and 10% on In. Under 40 cm⁻¹ the fit can be off by tens of cm⁻¹, and can hide a weak instability.", "At 600 K its phonons are strongly damped. Heat then also shifts their frequencies, which is left out, and can change the value by a third or more.", "In its harmonic spectrum, by frozen waves, a mode at Γ or on the zone's boundary is too soft, beside the calculation's noise, to be sure of its frequency or that it's real."]}, "run_times": {"this_property": ["Drawing of randomly displaced supercells: 1 s on 4 vCPUs (Intel Xeon).", "r²SCAN+rVV10 single point, 104 runs: from 15 s (27 atoms, 32 k-points) to 75 s (45 atoms, 24 k-points) on 16 vCPUs (AMD EPYC), summing to 69 min.", "phono3py and FourPhonon, phonon Boltzmann transport with three-phonon scattering and randomly sampled four-phonon processes, after a fit of force constants to given forces (9 atoms, 867 three-phonon q-points): 2.3 min on 16 vCPUs (Intel Xeon).", "Together these used 19 vCPU-hours."]}}